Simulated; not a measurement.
{"formula": "Bi2InS4", "space_group": "Pbam", "property": "surface energy and work function", "of": {"face": "(1 0 0)", "termination": "Bi, with S at 1.07 Å, S at 1.95 Å and In at 2.84 Å beneath it as cut"}, "method": {"name": "r²SCAN on a slab", "program": "dft", "known_error": "In our r²SCAN tests, work functions were 0.2 eV too low on average and up to 0.7 (37 faces of 16 crystals), and five elements' mean surface energies within 21% of measurement; compounds' are untested."}, "notes": ["The surface stress is rough: in our test on one face of a metal, it went from 0.8 to 1.9 N/m with the mesh and the thickness.", "Layers, chains or molecules can stay where the learned potential left them, with forces under the limit, so the outer atoms' moves are unsure.", "The cut isn't flat, but goes round some atoms.", "The cut breaks 8.4 Bi–S (3.03 Å) bonds per nm², besides 8.4 Bi–S (3.13 Å) contacts, for the two new faces together.", "The slab is bare and stoichiometric. A learned potential (PET-OMat) chose its cut and starting positions, from which r²SCAN relaxed it, with its middle held. A reconstruction may have been missed, and no other thickness was tried.", "The values leave out spin–orbit coupling."], "structure": {"cell": {"a": 7.281, "b": 12.569, "c": 3.785}, "sites": [["Bi", "4g", 0.1099, 0.3457, 0], ["In", "2b", 0, 0, 0.5], ["S", "4g", 0.2429, 0.0411, 0], ["S", "4h", 0.1224, 0.7994, 0.5]], "relaxed_in": "r²SCAN", "starting_structure": "a calculated one from the Alexandria database", "slab": {"atoms": 28, "thickness_A": 14.6, "surface_cell": {"a": 3.79, "b": 12.57, "gamma": 90.0}}}, "values": {"surface_energy_J_per_m2": 0.3, "work_function_eV": 3.5, "tensile_surface_stress_averaged_over_directions_N_per_m": 0.1, "outer_atoms_move_out_from_slab_middle_A": {"Bi": -0.02}}, "ground_state": {"method": "r²SCAN", "program": "dft", "energy_above_hull_meV_per_atom": 122, "magnetic_order": "none"}, "notes_on_the_results": {"notes": ["Another cut of this face gives 0.28 J/m².", "The remaining notes are on the crystal's structure and ground state.", "Spin–orbit coupling takes the ground state's density of states at the Fermi level from 0.42 to 0.51 per eV per atom."]}, "run_times": {"this_property": ["The learned potential PET-OMat, first guess at the structure, which DFT may not use (14 atoms): 6 s on 4 vCPUs (AMD EPYC).", "The learned potential PET-OMat, screening and relaxations of candidate slabs, 5 runs: from 73 s (at most 112 atoms, 1 face) to 4.9 min (at most 112 atoms, 13 faces) on 16 vCPUs, summing to 11 min.", "r²SCAN relaxation in a fixed cell, 4 runs (cell with vacuum): from 30 s (14 atoms, 50 k-points, 8 steps) to 1.9 min (28 atoms, 30 k-points, 7 steps) on 16 vCPUs, summing to 4.0 min.", "r²SCAN single point, 7 runs: from 27 s (14 atoms, 120 k-points, cell with vacuum) to 72 s (28 atoms, 75 k-points, cell with vacuum) on 16 vCPUs (Intel Xeon), summing to 5.1 min.", "Together these used 5.3 vCPU-hours.", "These runs were for 4 cuts of its faces together."]}}